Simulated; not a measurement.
{"title": "Ge₂H₆(g) → GeH₃* + GeH₃*, at the two atoms of one dimer (bare Si and bare Si) on otherwise H-covered Si₀.₇₅Ge₀.₂₅(001)-2×1", "sort": "dissociative adsorption", "process": "epitaxy on Si₀.₇₅Ge₀.₂₅ from the vapour, or its doping, pretreatment or contamination", "equation": "Ge₂H₆(g) → GeH₃* + GeH₃*", "surface": "H-covered Si₀.₇₅Ge₀.₂₅(001)-2×1: rows of dimers, eight to a cell. Each dangling bond bears H, except at the reacting site. The site is the two atoms of one dimer (Si and Si), which are bare. What it costs to uncover a site isn't counted. In the equation, * marks a group on the surface.", "molecules": ["digermane"], "series": [{"series": "dissociative adsorption, as the crystal changes (reaction: Ge₂H₆(g) → GeH₃* + GeH₃*; face: (001)-2×1; cover of the other sites: H; site: the two atoms of one dimer)", "what_changes": "the crystal", "here": "Si₀.₇₅Ge₀.₂₅, at the two atoms of one dimer (bare Si and bare Si)"}, {"series": "dissociative adsorption, as the strain changes (reaction: Ge₂H₆(g) → GeH₃* + GeH₃*; crystal: Si₀.₇₅Ge₀.₂₅; face: (001)-2×1; cover of the other sites: H; at the two atoms of one dimer (bare Si and bare Si))", "what_changes": "the strain", "here": "none"}, {"series": "dissociative adsorption, as the reaction changes (crystal: Si₀.₇₅Ge₀.₂₅; face: (001)-2×1; cover of the other sites: H; at the two atoms of one dimer (bare Si and bare Si))", "what_changes": "the reaction", "here": "Ge₂H₆(g) → GeH₃* + GeH₃*"}], "method": {"slab": "The slab has 7 atomic layers, and was built at the weighted mean of the r²SCAN+rVV10 lattice constants of Si and Ge. Its atoms are in one fixed random arrangement, apart from the site's, and other arrangements would give other values. Its lowest two layers are held, as is the underside's ending of H. The top's reconstruction and cover were chosen, and weren't tested against others. For this record DFT relaxed all but the 64 held atoms of the slab's 158 (Ge₂₇Si₈₅H₄₆), in a periodic cell of 15.53 by 15.53 Å at 90° (2.41 nm²) that is 27.5 Å high.", "dft": "Plane-wave PAW DFT in our DFT code, with a cutoff of 510 eV (around which the plane waves fade out), the single k-point (0.25, 0.25), Gaussian smearing of 0.02 eV and a dipole correction. Each gas is one molecule in a box, at the same cutoff. Structures were converged on r²SCAN+rVV10's own forces, to 0.03 eV/Å unless a doubt says otherwise, by our optimiser, in which a learned potential only chooses the next point. Each energy is then a single point with a search for lower electronic states, magnetic ones included. The values in HSE06-D3(BJ), rev-vdW-DF2 and RPBE are such single points on r²SCAN+rVV10's structures, and not those methods' own minima or saddles. RPBE has no dispersion term, so can put a state that dispersion binds, as it does a large adsorbed molecule, far too high.", "search": "Paths were searched with the potential PET-MAD (PET-MAD-S 1.6, learned from r²SCAN without spin), with D3(BJ) added. From 2 choices of reacting atoms it relaxed 335 poses with the bonds half made, tried to climb from 16 of them to saddles, and drove the bonds from 30 other starts, and found 32 paths, repeats included. 5 of the lowest paths were then tried in DFT. The record gives one that runs downhill from the gas if there is one, and otherwise the lowest, preferring those without side reactions. Each saddle has a negative curvature in DFT, and was followed down on both sides. A lower path, or another reaction altogether, may exist. Any barrier between the gas and the path's start wasn't searched for in DFT.", "clusters": "A value “on a cluster” is the slab's in HSE06-D3(BJ), plus the named method's less HSE06-D3(BJ)'s on H18Ge3Si8, which is cut from each structure around the reacting atoms, with H on its 12 cut bonds. A gas is its own cluster. Those runs are our DFT code's, all-electron and scalar-relativistic, with the functionals in x2c-TZVPPall with added diffuse functions, and with no counterpoise correction. Whatever the cluster leaves out, such as most of a molecule's binding by dispersion, stays the hybrid's. As a test of the cut, the change from r²SCAN+rVV10 to HSE06-D3(BJ) in the reaction energy differs by 0.09 eV between cluster and slab, or 6% of that value.", "zero_point_terms": "They are harmonic, from the vibrations of 14 atoms at and around the reacting bonds, with all the others held. Each is for r²SCAN+rVV10's own states, and needn't suit a method whose value is between others.", "warnings": "The optimiser's points go through the program's interface for dynamics, which can warn of a trajectory's energy whenever the search jumps to an unrelated structure. A real change of electronic state at a given structure shows against its single point, and is then listed as a doubt."}, "known_errors": ["This sort of step missed our check against measurements. Against 3 measured activation energies of hydrides' and HCl's sticking on Si(001) and Ge(001), with zero-point terms added and the lowest of our mechanisms for each, r²SCAN+rVV10 was off by 0.33 eV on average (98% of their mean size), and too low in each. On the same structures the error was 0.26 eV (77%) in HSE06-D3(BJ), 0.21 eV (62%) in rev-vdW-DF2, 0.19 eV (57%) in RPBE. An apparent activation energy of sticking is only a rough measure of the saddle's energy from the gas.", "In 94 random steps of this kind, a second search with two to four times the tries found a path more than 0.1 eV lower, or one with no barrier, in 6, where barriers averaged 1.0 eV. Six slower ones hadn't ended, and neither search can find a mechanism that wasn't among its routes.", "On our structures, mostly of non-metals, VASP's single points repeated 133 of r²SCAN+rVV10's barriers to 0.008 eV on average (1% of their mean size), and 159 reaction energies to 0.012 eV (1%). A finer k-mesh moved such values by under 0.01 eV on average (under 1%), and by 0.17 eV at most.", "Energies are electronic ones, extrapolated to no smearing, with no zero-point, thermal or entropy terms and no spin–orbit coupling. They hold for this slab and coverage, and the slab's size wasn't varied for this case."], "doubts": ["Some of these results are doubtful; see the notes after them."], "reacting_bonds": {"site_and_mechanism": "GeH₃ goes to a surface Si atom and GeH₃ to the other", "bonds_to_form": ["Ge159–Si12", "Ge160–Si11"], "bonds_to_break": ["Ge159–Ge160"]}, "outcome": "One saddle was found on the path.", "values": [{"quantity": "barrier"}, {"quantity": "saddle's energy from the gas"}, {"quantity": "reverse barrier, with further reactions"}, {"quantity": "largest rise"}, {"quantity": "adsorption energy", "definition": "The energy of the adsorbed complex less that of the reactants apart. It's negative where the gas binds, before it reacts. Only places near the reacting sites were searched.", "eV": {"r²SCAN+rVV10": -0.51, "HSE06-D3(BJ)": -0.71, "rev-vdW-DF2": -0.51, "RPBE": 0.23, "ωB97M-V on a cluster": -0.63}, "agreement": "The slab's 3 methods with dispersion agree on the sign, and span 0.20 eV, or 39% of r²SCAN+rVV10's value. RPBE, without dispersion, has the opposite sign to r²SCAN+rVV10.", "zero_point_term_to_add_eV": {"r²SCAN+rVV10": 0.01}}, {"quantity": "reaction energy, with further reactions", "definition": "The energy of the path's end less that of the reactants apart. It's negative where the step releases energy. The product is the minimum in which this path ends, and may not be the lowest. It isn't that of the equation as written, since other bonds have changed too (in the path's end, Si11–H162 formed).", "eV": {"r²SCAN+rVV10": -1.32, "HSE06-D3(BJ)": -1.49, "rev-vdW-DF2": -1.28, "RPBE": -0.58, "ωB97M-V on a cluster": -1.41}, "agreement": "The slab's 3 methods with dispersion agree on the sign, and span 0.21 eV, or 16% of r²SCAN+rVV10's value. RPBE, without dispersion, has the same sign as r²SCAN+rVV10.", "zero_point_term_to_add_eV": {"r²SCAN+rVV10": -0.03}}, {"quantity": "reaction energy to the lowest product found", "definition": "The same equation's energy, to the lowest product of a separate search over sites and conformers, which a learned potential proposed and DFT relaxed. No path to that product was calculated. This case's series take this value. Its route or site, before it relaxed: GeH₃ goes to a surface Si atom and GeH₃ to the other. In it Si11 is bonded to Si27, Ge160, Ge23 and Si12; Si12 is bonded to Si24, Si28, Ge159 and Si11; Ge159 is bonded to H164, H165, H166 and Si12; Ge160 is bonded to H162, H163, H161 and Si11.", "eV": {"r²SCAN+rVV10": -2.67, "HSE06-D3(BJ)": -2.87, "rev-vdW-DF2": -2.45, "RPBE": -1.86}, "agreement": "The slab's 3 methods with dispersion agree on the sign, and span 0.42 eV, or 16% of r²SCAN+rVV10's value. RPBE, without dispersion, has the same sign as r²SCAN+rVV10."}], "notes": ["ωB97M-V on a cluster gave no energy for the saddle. A closed shell or a doublet on the cluster can't stand for the slab's spin."], "states": {"about": "All of these are r²SCAN+rVV10's, unless a key names another method. An atom's number is its place in the cell, and a bonded neighbour is any atom within about 1.3 times the sum of the covalent radii, which at a saddle can be a mere contact. Energies count from the surface before the step, with any arriving gas far away. An imaginary wavenumber is from DFT's curvature along a direction that the optimiser's model gave, so its size is a lower limit. Stiff vibrations are the harmonic ones above 1300 cm⁻¹, of the atoms around the reacting bonds alone. Bader's charges are left out where their basins were doubtful, and on a slab with covalent bonds between like atoms, where their signs can mislead. Löwdin's are on another scale, and are too positive by the electrons that their orbitals miss, as their mean shows. Atoms' moments are Hirshfeld's. A slab's gap and edges are those of the whole thin slab at its k-points, surface states and underside included, so they aren't the material's own. Those points omit Γ, so they can overstate even the slab's gap, and serve only to compare states. Where a molecule has no bound empty level, its LUMO is a state of its box. The dipole is the whole cell's, and is positive where its positive end is on top.", "in_order": [{"state": "the surface before the step", "is": "a minimum", "bonded_neighbours_Å": {"Si11": "Si12 2.29, Si27 2.37, Ge23 2.42", "Si12": "Si11 2.29, Si24 2.33, Si28 2.33"}, "loewdin_charges_e": {"Si11": -0.11, "Si12": 0.2, "mean of all atoms": 0.04}, "gap_eV": {"r²SCAN+rVV10": 1.15, "HSE06-D3(BJ)": 1.52}, "band_edges_from_the_vacuum_eV": {"r²SCAN+rVV10": {"highest_filled": -5.1, "lowest_empty": -3.95}, "HSE06-D3(BJ)": {"highest_filled": -5.27, "lowest_empty": -3.75}}, "dipole_e_Å": 0.15}, {"state": "the arriving gas", "is": "a molecule of Ge₂H₆", "lengths_Å": {"Ge159–Ge160": 2.4}, "stiff_vibrations_per_cm": [2136, 2141, 2145, 2146, 2155, 2156], "bonded_neighbours_Å": {"Ge159": "H166 1.52, H165 1.52, H164 1.52, Ge160 2.40", "Ge160": "H162 1.52, H163 1.52, H161 1.52, Ge159 2.40"}, "loewdin_charges_e": {"Ge159": 0.28, "Ge160": 0.28, "mean of all atoms": 0.04}, "homo_lumo_gap_eV": {"r²SCAN+rVV10": 6.99, "HSE06-D3(BJ)": 7.16}}, {"state": "the adsorbed complex", "is": "a minimum off the path, the lowest that was found with the gas whole, which may lie at another site", "energy_eV": -0.51, "lengths_Å": {"Ge159–Ge160": 2.4, "H162–Si12": 1.8, "Ge160–Si12": 3.24}, "stiff_vibrations_per_cm": [1758, 2135, 2147, 2157, 2168, 2175], "bonded_neighbours_Å": {"Si12": "H162 1.80, Si28 2.35, Si24 2.36, Si11 2.37", "Ge159": "H164 1.52, H165 1.52, H166 1.52, Ge160 2.40", "Ge160": "H161 1.52, H163 1.52, H162 1.60, Ge159 2.40", "H162": "Ge160 1.60, Si12 1.80"}, "loewdin_charges_e": {"Si12": 0.23, "Ge159": 0.29, "Ge160": 0.38, "H162": -0.07, "mean of all atoms": 0.04}, "gap_eV": {"r²SCAN+rVV10": 1.34, "HSE06-D3(BJ)": 1.76}, "dipole_e_Å": 0.52, "other_bonds_since_the_reactants": "Si12–H162 formed"}, {"state": "the path's start", "is": "a minimum", "energy_eV": -0.38, "lengths_Å": {"Ge159–Si12": 3.67, "Ge160–Si11": 4.22, "Ge159–Ge160": 2.4}}, {"state": "the saddle", "is": "a saddle", "energy_eV": 0.35, "lengths_Å": {"Ge159–Si12": 2.61, "Ge160–Si11": 3.3, "Ge159–Ge160": 2.64}, "angles_deg": {"Ge160–Ge159–Si12": 76, "Ge159–Ge160–Si11": 93}, "imaginary_wavenumber_per_cm": 186, "stiff_vibrations_per_cm": [1922, 1977, 2054, 2091, 2093, 2118], "bonded_neighbours_Å": {"Si11": "Si12 2.33, Si27 2.34, Ge23 2.39", "Si12": "Si11 2.33, Si28 2.34, Si24 2.35, Ge159 2.61", "Ge159": "H165 1.53, H164 1.54, H166 1.55, Si12 2.61, Ge160 2.64", "Ge160": "H162 1.53, H163 1.53, H161 1.55, Ge159 2.64"}, "loewdin_charges_e": {"Si11": 0.01, "Si12": 0.06, "Ge159": 0.2, "Ge160": 0.31, "mean of all atoms": 0.04}, "moments_muB": {"cell": 0.0, "Si11": -0.34, "Ge160": 0.19}, "gap_eV": {"r²SCAN+rVV10": 0.87, "HSE06-D3(BJ)": 1.16}, "dipole_e_Å": 0.28}, {"state": "the path's end", "is": "a minimum", "energy_eV": -1.32, "lengths_Å": {"Ge159–Si12": 2.37, "Ge160–Si11": 2.75, "Ge159–Ge160": 4.23}, "stiff_vibrations_per_cm": [1589, 1890, 1902, 2119, 2131, 2138], "bonded_neighbours_Å": {"Si11": "H162 1.70, Si27 2.36, Si12 2.40, Ge23 2.40, Ge160 2.75", "Si12": "Si28 2.36, Si24 2.37, Si11 2.40, Ge159 2.37", "Ge159": "H165 1.53, H164 1.53, H166 1.53, Si12 2.37", "Ge160": "H161 1.58, H163 1.59, H162 1.67, Si11 2.75"}, "loewdin_charges_e": {"Si11": 0.27, "Si12": 0.03, "Ge159": 0.24, "Ge160": 0.08, "mean of all atoms": 0.04}, "gap_eV": {"r²SCAN+rVV10": 1.91, "HSE06-D3(BJ)": 2.35}, "dipole_e_Å": 0.12, "other_bonds_since_the_reactants": "Si11–H162 formed"}]}, "structures": {"about": "Positions in Å of the reacting groups and the atoms that hold them, with the vacuum along +z. The slab is periodic in its plane, so two bonded atoms may be printed a cell apart. The minima and saddles are r²SCAN+rVV10's.", "the path's start": "Si11 8.41 7.83 15.33; Si12 10.61 7.78 14.63; Ge23 7.90 5.90 13.95; Si24 11.53 5.77 13.88; Si27 7.94 9.67 13.90; Si28 11.55 9.76 13.82; Ge159 12.74 7.06 17.53; Ge160 10.69 6.35 18.55; H161 11.02 5.44 19.74; H162 9.94 7.57 19.06; H163 9.81 5.59 17.57; H164 13.67 7.67 18.57; H165 13.47 5.93 16.81; H166 12.46 8.15 16.47", "the saddle": "Si11 8.53 7.82 15.08; Si12 10.86 7.79 14.91; Ge23 7.89 5.84 13.91; Si24 11.52 5.79 13.87; Si27 7.93 9.73 13.87; Si28 11.53 9.75 13.82; Ge159 12.41 7.77 17.02; Ge160 9.98 7.52 18.03; H161 9.83 7.31 19.56; H162 9.31 8.80 17.53; H163 9.44 6.31 17.26; H164 12.69 8.87 18.05; H165 12.87 6.41 17.57; H166 13.48 8.09 15.95", "the path's end": "Si11 8.55 7.81 15.10; Si12 10.96 7.78 15.07; Ge23 7.88 5.85 13.90; Si24 11.53 5.82 13.87; Si27 7.92 9.71 13.85; Si28 11.54 9.71 13.84; Ge159 11.79 7.86 17.30; Ge160 7.59 7.49 17.65; H161 6.47 7.13 16.59; H162 8.29 8.58 16.59; H163 8.59 6.37 17.14; H164 11.04 8.92 18.09; H165 11.60 6.51 17.99; H166 13.27 8.21 17.29"}, "notes_on_the_results": {"doubts": ["At the path's end one of a fragment's own H atoms bridges to its site. The equation's product has no such bridge, and the way on to it wasn't calculated.", "By the path's end, Si11–H162 formed too. The equation doesn't show that, and the energies include it.", "Another proposed path, which might be lower, came to nothing in DFT. It reacted in another way first.", "The single point of the saddle has a force of 0.32 eV/Å, where the run that made its structure had 0.01. That run had no spin, and the single point has moments."]}, "run_times": ["relaxations with the learned potential PET-MAD and D3(BJ) (158 atoms): 89 s on 8 vCPUs (AMD EPYC).", "search for the step's paths with the learned potential PET-MAD and D3(BJ), 2 runs (166 atoms): 3,000 to 4,877 s each on 16 vCPUs (AMD EPYC).", "r²SCAN+rVV10 relaxation in our DFT code, with the learned potential PET-MAD choosing the steps, 10 runs (158 to 166 atoms): 81 to 282 s each on 16 vCPUs (AMD EPYC, Intel Xeon).", "r²SCAN+rVV10 single point in our DFT code, with a search for lower electronic states, 13 runs (158 to 166 atoms): 119 to 352 s each on 16 vCPUs (AMD EPYC, Intel Xeon, Intel Xeon 6975P-C, Intel Xeon Platinum 8488C).", "r²SCAN+rVV10 relaxation of a molecule in our DFT code, with the learned potential PET-MAD choosing the steps (8 atoms): 21 s on 8 vCPUs (AMD EPYC).", "r²SCAN+rVV10 single point of a molecule in our DFT code, with a search for lower electronic states (8 atoms): 20 s on 8 vCPUs (AMD EPYC).", "r²SCAN+rVV10 search for saddles and their ends in our DFT code, with the learned potential PET-MAD choosing the steps, 3 runs (166 atoms): 17,446 to 43,222 s each on 16 vCPUs (AMD EPYC, Intel Xeon).", "search for the lowest product with the learned potential PET-MAD and D3(BJ) (166 atoms): 321 s on 16 vCPUs (Intel Xeon).", "rev-vdW-DF2 single point of a molecule in our DFT code, with a search for lower electronic states (8 atoms): 14 s on 8 vCPUs (AMD EPYC).", "RPBE single point of a molecule in our DFT code, with a search for lower electronic states (8 atoms): 6 s on 8 vCPUs (AMD EPYC).", "HSE06-D3(BJ) single point of a molecule in our DFT code, with a search for lower electronic states (8 atoms): 18 s on 8 vCPUs (AMD EPYC).", "rev-vdW-DF2 single point in our DFT code, with a search for lower electronic states, 3 runs (158 to 166 atoms): 129 to 152 s each on 16 vCPUs (AMD EPYC).", "RPBE single point in our DFT code, with a search for lower electronic states, 3 runs (158 to 166 atoms): 83 to 126 s each on 16 vCPUs (AMD EPYC).", "HSE06-D3(BJ) single point in our DFT code, with a search for lower electronic states, 3 runs (158 to 166 atoms): 23 to 27 s each on one H200.", "r²SCAN+rVV10 force constants by finite differences in our DFT code, 6 runs (158 to 166 atoms): 801 to 3,998 s each on 16 vCPUs (AMD EPYC, Intel Xeon).", "r²SCAN+rVV10 force constants by finite differences in our DFT code (8 atoms): 106 s on 8 vCPUs (AMD EPYC).", "ωB97M-V single point in our DFT code, with a search for lower electronic states (166 atoms): 89 s on one H200.", "rev-vdW-DF2 single points on 3 structures in our DFT code, with a search for lower electronic states (166 atoms): 728 s on 16 vCPUs (AMD EPYC 9755).", "RPBE single points on 3 structures in our DFT code, with a search for lower electronic states (166 atoms): 467 s on 16 vCPUs (AMD EPYC).", "HSE06-D3(BJ) single points on 3 structures in our DFT code, with a search for lower electronic states (166 atoms): 88 s on one H100.", "ωB97M-V single point in our DFT code, with a search for lower electronic states (166 atoms): 99 s on one H100.", "single points of a molecule or a capped cluster in HSE06-D3(BJ), ωB97M-V, r²SCAN+rVV10, in a triple-zeta basis, in our DFT code, 4 runs (8 to 29 atoms): 7 to 59 s each on 8 vCPUs (AMD EPYC, Intel Xeon)."]}